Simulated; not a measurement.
{"formula": "La2YSbO7", "space_group": "Imma", "property": "refractive index and optical absorption", "method": {"name": "r²SCAN by independent particles, moved to HSE06's gap, without excitons, local fields, phonons or spin–orbit coupling", "program": "dft", "known_error": "In our tests on 54 crystals with direct gaps over 1.2 eV, it missed the refractive index measured below the gap by 3% on average, while Abbe numbers were about a quarter too high, and absorption near the edge was often only half the measured."}, "notes": ["If p, d or f levels of Sb form a band edge, spin–orbit coupling mixes them, which can brighten a weak or forbidden transition, though not one that parity forbids, and can shrink the spread between polarisations. r²SCAN misplaces the f levels of La, so the transitions from or to them are unreliable.", "The remaining notes are on the crystal's structure and ground state.", "The gap in r²SCAN is typically 20 to 30% too narrow, by our tests."], "values": {"refractive_index_at_long_wavelengths": 1.95, "electronic_permittivity": 3.81, "refractive_index_at_589_nm": 1.98, "refractive_index_at_589_nm_by_polarisation": {"along a": 1.98, "along b": 1.99, "along c": 1.99}, "birefringence_at_long_wavelengths": 0.012, "birefringence_at_589_nm": 0.013, "abbe_number": 41, "onset_of_direct_absorption_at_1_per_μm_eV": 4.99, "onset_above_band_gap_eV": 0.46, "onset_of_direct_absorption_at_10_per_μm_eV": 5.78, "direct_absorption_at_589_nm_per_μm": 0, "efficiency_of_an_ideal_solar_cell_0.5_μm_thick_by_direct_absorption_percent": 0.0}, "structure": {"cell": {"a": 7.644, "b": 7.741, "c": 10.881}, "sites": [["La", "4a", 0, 0, 0], ["La", "4c", 0.25, 0.25, 0.25], ["Y", "4d", 0.25, 0.25, 0.75], ["Sb", "4b", 0, 0, 0.5], ["O", "4e", 0, 0.25, 0.1296], ["O", "4e", 0, 0.25, 0.4436], ["O", "4e", 0, 0.25, 0.857], ["O", "16j", 0.1899, 0.0252, 0.6231]], "relaxed_in": "r²SCAN", "starting_structure": "a guess, made by putting other elements into another crystal's structure, and relaxing or resizing it with learned potentials"}, "ground_state": {"method": "r²SCAN", "program": "dft", "energy_above_hull_meV_per_atom": 0, "magnetic_order": "none"}, "notes_on_the_results": {"notes": ["Every transition is moved up by 0.99 eV, which makes the least direct gap 4.73 eV, as in HSE06. The band gap in HSE06 is 4.53 eV, and without phonons nothing is absorbed between the two.", "The transition across r²SCAN's least direct gap, at Γ, is weak: its Kane energy 2|p|²/m is 0.42 eV, as a mean over polarisations (1.3 along a, 0.00 along b and 0.00 along c). The first transition at that point whose mean Kane energy is 1 eV or more lies 0.75 eV higher.", "Some polarisation reaches 1 per μm at 4.80 eV, and at 5.33 eV all of them do, a spread of 0.53 eV. By axis, it is first reached at 4.80 eV along a, 4.93 eV along b and 5.33 eV along c.", "Up to 12 eV, the mean ε₂, smoothed, has peaks of 4.4 at 7.6 eV and 6.0 at 9.8 eV.", "The onsets share the error of HSE06's gap. In our tests on crystals other than halides to which it gave 4 to 6 eV, HSE06 missed 14 measured band gaps by 0.4 eV on average, nearly always too narrow, and 28 edges of absorption by as much, either way."]}, "run_times": {"this_property": ["HSE06 single point with band energies (22 atoms, 16 k-points, bands at 3 k-points): 31 s on 16 vCPUs (AMD EPYC).", "r²SCAN single point with independent-particle optics, 2 runs (22 atoms, 72 k-points): 33 s (1 k-point for the optics, 97 empty bands) and 8.1 min (126 empty bands) on 4 vCPUs (AMD EPYC).", "Together these used 43 vCPU-minutes."]}}